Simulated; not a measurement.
{"formula": "CdCoTeO6", "space_group": "P-31c", "property": "Bader charges", "method": {"name": "r²SCAN+U (U = 2.3 eV on Co), with Bader's analysis of the density", "program": "our DFT code", "known_error": "In our tests on over 100 crystals, our DFT code's and VASP's mean charges of an element differed by 0.01 e in the median, and by about 0.3 e at most, in perchlorates, where our DFT code's match a calculation with all the electrons."}, "notes": ["A Bader charge is not an oxidation state: in a salt it's usually smaller, and in an alloy it also counts how the atoms share the space.", "Our own script averages the atoms' charges, and gives any maximum of the density on a bond between two like atoms of a non-metal or metalloid to those atoms.", "The values leave out spin–orbit coupling.", "The remaining notes are on the crystal's structure and ground state.", "In our tests on oxides, the gap in r²SCAN with a U missed measured ones by 0.5 eV on average, and was about as often too wide as too narrow.", "r²SCAN+U can choose the wrong magnetic order, or give one to a crystal that really has none."], "values": {"mean_charges_e": {"Cd": 1.46, "Co": 1.71, "Te": 3.41, "O": -1.1}, "mean_basin_volumes_Å3": {"Cd": 14.2, "Co": 6.6, "Te": 8.6, "O": 12.7}}, "structure": {"cell": {"a": 5.011, "c": 9.707}, "sites": [["Cd", "2b", 0, 0, 0], ["Co", "2c", "1/3", "2/3", 0.25], ["Te", "2d", "2/3", "1/3", 0.25], ["O", "12i", 0.008, 0.37, 0.143]], "relaxed_in": "r²SCAN+U (U = 2.3 eV on Co)", "starting_structure": "a calculated one from the Alexandria database"}, "ground_state": {"method": "r²SCAN+U", "program": "our DFT code", "energy_above_hull_meV_per_atom": 15, "magnetic_order": "antiferromagnetic"}, "run_times": {"this_property": ["Our DFT code, r²SCAN+U single point with Bader charges (36 atoms, 128 k-points, spin-polarised): 1.9 min on 16 vCPUs (Intel Xeon)."]}}